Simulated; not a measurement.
{"formula": "Fe4Al13", "space_group": "C2/m", "property": "a calculation that gave no result", "of": "the elastic constants, and the bulk, shear and Young's moduli, in a hybrid", "method": {"name": "small strains in a hybrid, starting from the crystal as relaxed in HSEsol", "program": "dft", "in_general": "The crystal is strained slightly along each independent direction, in the hybrid that relaxed it and its own magnetic order. Each cell's atoms are relaxed on a coarse k-mesh, and r²SCAN's change of stress on a fine one corrects for that, except in a magnetic or correlated insulator, or where a strain nearly closes r²SCAN's gap. The moduli are Hill's means at 0 K. The DFT code relaxes the crystal and each strained cell's atoms, and gives the stresses. Our own scripts combine them and fit the constants."}, "notes": ["Its times may leave out other runs that it had begun."], "structure": {"cell": {"a": 15.408, "b": 8.055, "c": 12.35, "beta": 107.65}, "sites": [["Fe", "4i", 0.0979, 0, 0.517], ["Fe", "4i", 0.0981, 0, 0.877], ["Fe", "4i", 0.4094, 0, 0.5141], ["Fe", "4i", 0.4153, 0, 0.1169], ["Fe", "8j", 0.1809, 0.2962, 0.224], ["Al", "2a", 0, 0, 0], ["Al", "4h", 0, 0.2504, 0.5], ["Al", "4i", 0.0197, 0, 0.6693], ["Al", "4i", 0.1767, 0, 0.2209], ["Al", "4i", 0.1926, 0, 0.7293], ["Al", "4i", 0.2597, 0, 0.5423], ["Al", "4i", 0.2615, 0, 0.9675], ["Al", "4i", 0.4168, 0, 0.7133], ["Al", "4i", 0.4263, 0, 0.9199], ["Al", "4i", 0.4337, 0, 0.328], ["Al", "8j", 0.007, 0.2317, 0.1701], ["Al", "8j", 0.1309, 0.2114, 0.3908], ["Al", "8j", 0.1373, 0.2169, 0.0224], ["Al", "8j", 0.1782, 0.2828, 0.834], ["Al", "8j", 0.1836, 0.2835, 0.6113]], "relaxed_in": "HSEsol", "starting_structure": "a calculated one from the Materials Project"}, "notes_on_the_results": {"notes": ["The electrons did not reach self-consistency."]}, "run_times": {"this_calculation": ["r²SCAN relaxation in a fixed cell for the elastic constants, with its SCF unconverged, 5 runs (51 atoms, 144 k-points, spin-polarised): from 15 min (1 step) to 41 min on 16 vCPUs, summing to 1.9 h."]}}